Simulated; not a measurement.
{"formula": "Y3Ga5O12", "space_group": "Ia-3d", "property": "surface energy and band edges", "of": {"face": "(1 1 0)", "terminations": ["O, with YGaO at 0.46 Å and O at 0.82 Å beneath it as cut", "O, with O at 0.96 Å beneath it as cut"]}, "method": {"name": "r²SCAN on a slab", "program": "dft"}, "notes": ["The cut isn't flat, but goes round some atoms.", "The cut breaks 11.2 Y–O (2.34 to 2.44 Å) and 7.5 Ga–O (1.84 to 1.99 Å) bonds per nm², for the two new faces together.", "The slab's two sides differ, so its energy and stress are their means, and any pair of numbers is in the order of the terminations.", "The slab is bare and stoichiometric. A learned potential (PET-OMat) chose its cut.", "The remaining notes are on the crystal's structure and ground state.", "The gap in r²SCAN is typically 20 to 30% too narrow, by our tests."], "caution": "Some of these results are doubtful; see the notes after them.", "structure": {"cell": {"a": 12.282}, "sites": [["Y", "24c", 0.125, 0, 0.25], ["Ga", "16a", 0, 0, 0], ["Ga", "24d", 0.375, 0, 0.25], ["O", "96h", 0.0276, 0.0552, 0.6499]], "relaxed_in": "r²SCAN", "starting_structure": "a measured one from the Crystallography Open Database", "slab": {"atoms": 240, "thickness_A": 26.1, "surface_cell": {"a": 10.64, "b": 10.64, "gamma": 109.5}}}, "values": {"mean_surface_energy_J_per_m2": null, "ionisation_energy_eV": null, "electron_affinity_eV": null}, "ground_state": {"method": "r²SCAN", "program": "dft", "energy_above_hull_meV_per_atom": 0, "magnetic_order": "none"}, "notes_on_the_results": {"notes": ["As cut, the slab has an electric field inside, from a polar cut or from charge that passes between its sides, and it wasn't relaxed. Another termination of this face needn't have one. Such a field tilts a slab's levels, and makes its energy depend on its thickness. So its figures are unreliable, and none is given as a value."], "on_the_method": {"known_error": "None applies, since it gives no value."}}, "run_times": {"this_property": ["The learned potential PET-OMat, first guess at the structure, which DFT may not use (80 atoms): 8 s on 4 vCPUs (Intel Xeon).", "The learned potential PET-OMat, screening and relaxations of candidate slabs, 4 runs: from 9 s (at most 128 atoms) to 5.9 min (at most 200 atoms, 1 face) on 16 vCPUs (AMD EPYC), summing to 12 min.", "r²SCAN single point, 9 runs (cell with vacuum): from 28 s (160 atoms, 1 k-point) to 15 min (240 atoms, 36 k-points) on 16 vCPUs (AMD EPYC), summing to 42 min.", "r²SCAN single point (80 atoms, 288 k-points): 7 s on one H100 GPU.", "r²SCAN single point (240 atoms, 36 k-points, cell with vacuum): 21 min on 32 vCPUs (Intel Xeon).", "r²SCAN single point, 3 runs: from 28 s (80 atoms, 12 k-points) to 5.3 min (160 atoms, 4 k-points, cell with vacuum) on 4 vCPUs (Intel Xeon), summing to 6.8 min.", "r²SCAN single point (80 atoms, 275 k-points): 6 s on one H100 GPU.", "r²SCAN single point (160 atoms, 4 k-points, cell with vacuum): 79 s on 16 vCPUs (AMD EPYC).", "r²SCAN relaxation in a fixed cell, 2 runs (160 atoms, 4 k-points, cell with vacuum): 2.5 min (9 steps) and 9.1 min (14 steps) on 16 vCPUs.", "r²SCAN relaxation in a fixed cell, 2 runs (240 atoms, 4 k-points, cell with vacuum): 3.7 min (9 steps) and 4.0 min (7 steps) on 16 vCPUs (AMD EPYC).", "r²SCAN single point with band energies, 2 runs (240 atoms, 4 k-points, bands at 14 k-points, cell with vacuum): 6.3 to 8.0 min each on 16 vCPUs (AMD EPYC).", "r²SCAN single point with band energies (80 atoms, 2×2×2 k-mesh, bands at 1 k-point): 24 s on 4 vCPUs (AMD EPYC).", "HSE06 single point (80 atoms, 2×2×2 k-mesh): 24 s on 32 vCPUs (AMD EPYC).", "HSE06 single point, 2 runs (160 atoms, cell with vacuum): 2.0 min (1 k-point) and 9.3 min (4 k-points) on 16 vCPUs (AMD EPYC).", "Together these used 38 vCPU-hours and 14 s of an H100.", "These runs were for 4 cuts of its faces together."]}}